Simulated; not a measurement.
{"formula": "C2H7CeO8S", "space_group": "P-1", "property": "lattice thermal conductivity", "of": {"temperature_K": 600}, "method": {"name": "the phonons' Boltzmann equation with three-phonon, four-phonon and isotope scattering but none by spins, and wave-like tunnelling between branches, on forces from r²SCAN+rVV10", "program": "The DFT code, phono3py 4.13 and FourPhonon 1.3, with our own scripts for the force constants", "known_error": "In our tests near 300 K, some in PBEsol, crystals that were too anharmonic for this method or had imaginary modes came out at 0.3 to 4 times the measured value."}, "notes": ["The forces are those of the ferromagnetic state that was calculated, at 0 K. Heat that the spins carry is left out, and so is their scattering of phonons. That scattering would lower the lattice's part, above all where the spins are disordered. In our test at 300 K, MnF₂, MnO and MnTe, and NiO and Fe₂O₃ with a U, came out at 0.7 to 1.4 times their measured conductivities, but Cr₂O₃ at 3.4 times.", "An element's sites are numbered in the order in which the structure lists them.", "Wavevectors q are in the reciprocal axes of the conventional cell.", "The remaining notes are on the crystal's structure and ground state.", "r²SCAN leaves the 4f electron of trivalent Ce at the Fermi level, which can make an insulator a metal. A partly filled 4f shell has several states in r²SCAN, and a calculation can end in one that is up to 0.1 eV per atom above the lowest.", "r²SCAN+rVV10 can choose the wrong magnetic order, or give one to a crystal that really has none."], "caution": "Some of these results are doubtful; see the notes after them.", "values": {"conductivity_W_per_m_K": null}, "structure": {"cell": {"a": 6.809, "b": 6.959, "c": 8.677, "alpha": 111.6, "beta": 89.48, "gamma": 107.33}, "sites": [["Ce", "2i", 0.1216, 0.3542, 0.1343], ["H", "2i", 0.0724, 0.9805, 0.7046], ["H", "2i", 0.1117, 0.1992, 0.43], ["H", "2i", 0.1803, 0.6927, 0.5103], ["H", "2i", 0.4042, 0.6893, 0.4542], ["H", "2i", 0.437, 0.958, 0.3378], ["H", "2i", 0.4211, 0.0571, 0.8339], ["H", "2i", 0.5001, 0.1769, 0.2633], ["C", "2i", 0.2643, 0.886, 0.1116], ["C", "2i", 0.4566, 0.0021, 0.2292], ["O", "2i", -0.0004, 0.1769, 0.3475], ["O", "2i", 0.1617, 0.5207, 0.7298], ["O", "2i", 0.1762, 0.6847, 0.0767], ["O", "2i", 0.1869, 0.9833, 0.0418], ["O", "2i", 0.2059, 0.2576, 0.8375], ["O", "2i", 0.2561, 0.635, 0.4175], ["O", "2i", 0.3168, 0.2504, 0.5709], ["O", "2i", 0.4966, 0.4553, 0.1739], ["S", "2i", 0.2972, 0.3945, 0.7407]], "relaxed_in": "r²SCAN+rVV10", "starting_structure": "a measured one from the Crystallography Open Database"}, "ground_state": {"method": "r²SCAN+rVV10", "program": "dft", "energy_above_hull_meV_per_atom": 34, "magnetic_order": "ferromagnetic", "kind_of_order_is_decided_in_this_method": false}, "notes_on_the_results": {"notes": ["The conductivity isn't settled, since the calculation gives its phonons a mean width of 76.6% of their frequencies, counting none as over 100%, which is too wide for the method, whose limit is 8%. That width may be the method's error, since the crystal has stiff bonds, with phonons up to 3586 cm⁻¹, and where such bonds swing, as in a molecular ion, this method can overstate four-phonon scattering. Without four-phonon scattering, whose calculated rates are unsure once they are so high, the mean width would be 6.5%. The fitted force constants give no imaginary phonon.", "Much of the heat would pass by tunnelling between modes, which this method overestimates in a crystal of weakly bound layers, chains or molecules. The solution itself came to 1.47 W/(m K), as a mean over directions. That and the figures below may be far off, and count as no values. In our tests, crystals that were too anharmonic mostly came out at 0.4 to 0.9 times their measured conductivities, but CuI at 4 times. The force constants were fitted to the forces in 142 randomly displaced supercells, with Born charges found by perturbation theory with PBEsol+U, on the crystal as relaxed in that, with a U of 4 eV on Ce.", "By direction, the solution came to 1.57 W/(m K) along a, 1.49 along b and 1.31 along c, and its principal values are 1.30, 1.53 and 1.58. The lowest lies 10° from c. The lowest isn't settled, since much of it is tunnelling between modes, which this method overestimates across weakly bound layers or chains.", "The heat capacity is 3.07 MJ/(m³ K). In displacements as large as classical thermal motion's, the cubic forces are 21% of the harmonic ones. The strongest bonds set that figure, which says little of a loosely held atom. Over all the modes, most of which carry little heat, the phonons' widths are on average 76.6% of their frequencies, and would be 6.5% without four-phonon scattering. Four-phonon collisions make 81% of the scattering of those that carry the heat.", "Half of the heat is carried by phonons below 486 cm⁻¹, and nine tenths below 1156, in a spectrum that reaches 3586 and whose widest gap runs from 1630 to 3053. Half is carried by free paths of over 0.11 nm, in modes that hold 0.93% of the heat capacity. Half is carried by phonons that are faster than 1.7 km/s, and half by those that live longer than 0.09 ps. These medians follow whichever modes still carry the heat, so more scattering can raise them.", "By frequency, in steps of 200 cm⁻¹ from zero, the shares of the heat are 38, 9, 4, 3, 1 and 40%, with 4% above 1200. By branch, counted from the lowest at each wavevector, the first 6 carry 12, 19, 6, 0, 0 and 0%, and the other 108 together 62%.", "These are the 8 modes with the largest shares of the heat on this mesh of 125 wavevectors, each with its number of equivalent wavevectors, its frequency, speed and lifetime, and their joint share: branch 2 at q = (0, 0, 1/5), ×2, 23 cm⁻¹, 2.6 km/s, 0.39 ps, 8.8%; branch 1 at q = (1/5, 0, 0), ×2, 27 cm⁻¹, 2.7 km/s, 0.15 ps, 4.5%; branch 2 at q = (0, 1/5, −1/5), ×2, 29 cm⁻¹, 2.6 km/s, 0.09 ps, 2.5%; branch 83 at q = (0, 0, 1/5), ×2, 1111 cm⁻¹, 3.1 km/s, 0.16 ps, 2.2%; branch 3 at q = (1/5, 0, −1/5), ×2, 62 cm⁻¹, 3.8 km/s, 0.04 ps, 1.9%; branch 1 at q = (1/5, 0, 1/5), ×2, 33 cm⁻¹, 2.2 km/s, 0.12 ps, 1.9%; branch 86 at q = (0, 0, 1/5), ×2, 1158 cm⁻¹, 3.4 km/s, 0.10 ps, 1.5%; branch 2 at q = (1/5, 0, 0), ×2, 30 cm⁻¹, 2.8 km/s, 0.04 ps, 1.4%. The modes nearest Γ also stand for the longer waves that the mesh misses, so their shares, and those of the lowest frequencies, depend on the mesh. The four-phonon rates are sampled at random, so the lifetime and share of a mode that is scattered mostly that way can be far off.", "It would be 30% higher without four-phonon scattering, the same with one isotope of each element, and the same by relaxation times, which treat every collision as resisting the flow. Tunnelling between modes gives 99% of it, or 1.5 W/(m K), which is left out of the shares of the heat above. In grains of 100 nm, whose walls scatter every phonon, it is 1.47 W/(m K), or 100% as much. That includes 1.5 W/(m K) of tunnelling, which was calculated again with the walls' scattering added to the modes' widths. Of the heat in those grains, tunnelling aside, half is carried below 489 cm⁻¹ and nine tenths below 1156, and the lowest three branches carry 37%. Tunnelling isn't calculated again for the mean values without four-phonon scattering and with one isotope of each element, but is held at 1.5 W/(m K).", "By the fitted force constants, the lowest optical mode at Γ is 79 cm⁻¹, with 50% of its kinetic energy on O (18% on O7 and 12% on O2), 29% on Ce and 15% on S; and the lowest mode of the waves that double the cell, at q = (0, 0, 1/2), is 31 cm⁻¹, moving the atoms mostly along b, with 45% of its kinetic energy on Ce and 34% on O. Under 40 cm⁻¹ the fit can be off by tens of cm⁻¹, and can hide a weak instability. A mode can be low because its atoms are heavy, so these shares needn't show which atom is held most loosely.", "At 600 K its phonons are strongly damped. Heat then also shifts their frequencies, which is left out, and can change the value by a third or more. The widths and the four-phonon share may be too high, and the conductivity too low, since the crystal has stiff bonds, with phonons up to 3586 cm⁻¹, and where such bonds swing, as in a molecular ion, this method can overstate four-phonon scattering. Hydrogen's zero-point motion is large, and its effect on the force constants is left out. In our test, r²SCAN gave LiH 1.5 times its measured conductivity, and NaH 3 times a pressed pellet's.", "Its stability wasn't tested further by a spectrum from frozen waves.", "The remaining notes are on the crystal's structure and ground state.", "The magnetic order is undecided, since the lowest states are too close to rank with confidence.", "The magnetic order is in doubt, since the runs that ranked the orders may have filled the orbitals differently.", "Beside the open 4f shell of trivalent Ce, the gap in r²SCAN+rVV10 usually opens at the 4f levels, and one of this size was typically a third of HSE06's in our tests."]}, "run_times": {"this_property": ["Drawing of randomly displaced supercells: 11 s on 4 vCPUs (AMD EPYC).", "r²SCAN+rVV10 single point, 146 runs (spin-polarised): from 20 s (114 atoms, 4 k-points) to 5.8 min (190 atoms, 6 k-points) on 16 vCPUs, summing to 4.4 h.", "PBEsol+U single point, 2 runs (38 atoms, 36 k-points, spin-polarised): 12 to 42 s each on 16 vCPUs.", "PBEsol+U search for the lowest filling of the orbitals (38 atoms, 12 k-points, spin-polarised, light settings): 2.3 min on 4 vCPUs (Intel Xeon).", "PBEsol+U relaxation, 2 runs (38 atoms, spin-polarised): 1.8 min (120 k-points, 2 steps) and 2.9 min (36 k-points, 19 steps) on 16 vCPUs (AMD EPYC).", "PBEsol+U single point with band energies, 3 runs (38 atoms, 120 k-points, spin-polarised): from 30 s (bands at 15 k-points) to 2.2 min (bands at 106 k-points) on 16 vCPUs, summing to 3.3 min.", "PBEsol+U DFPT permittivity and Born charges with their ground state (38 atoms, 36 k-points, spin-polarised): 4.6 min on 16 vCPUs (AMD EPYC).", "phono3py and FourPhonon, phonon Boltzmann transport with three-phonon scattering and randomly sampled four-phonon processes, after a fit of force constants to given forces (38 atoms, 125 three-phonon q-points): 50 min on 32 vCPUs (Intel Xeon).", "Together these used 101 vCPU-hours."]}}